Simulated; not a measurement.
{"material": "amorphous La₀.₆Zr₀.₄O₁.₄₆N₀.₁₆ on GaN", "family": "amorphous insulators on GaN and silicon carbide", "design": {"channel": "GaN", "host": "La", "guest": "Zr", "share": 0.4, "nitrogen": 0.1}, "what": "one cell of amorphous La₀.₆Zr₀.₄O₁.₄₆N₀.₁₆", "formula": "La22Zr15N6O54", "method": "Quenched from the melt with the learned potential PET-MAD, which also gave the vibrations, and relaxed with its cell in r²SCAN (our DFT code). The gap with vibrations is from one snapshot, so its difference from the gap at rest is noisy. A gap is at Γ. It passes over one filled level for every 20 anions, and up to as many empty ones that are spread over fewer than ten atoms. The optical permittivity is from r²SCAN in VASP.", "check_against_measurements": {"summary": "Barriers for holes were compared with 18 photoemission values from three groups, mostly of simple oxides on GaN. A change of insulator within one group's values was 0.63 eV off, against 1.03 eV for predicting no change, but among the metal oxides alone it was hardly better than predicting no change. Barriers for electrons failed the same check (1.6 eV off, no better than no change), and oxynitrides, the interface's own dipole and the other properties are unchecked.", "properties": {"barrier for holes": {"bar": "missed, with an error in a change of 0.63 eV, where 0.5 was allowed and predicting no change gives 1.03", "least_change_taken_as_resolved": "0.65 eV"}}, "failed": {"barrier for electrons": "an error in a change of 1.63 eV, against a bar of 0.50 and 1.60 for predicting no change"}}, "known_limit": "Against 12 measured cases on GaN and SiC, ten of this method's conduction edges were within about 0.8 eV, as often high as low. MgO's was about 3 eV too low, and that of an oxide of Al and Ti 1.5 eV too high. So a change in the barrier for electrons between insulators was no better than predicting none.", "caveats": ["By our own rule, a cell is partly crystallised if its cations' strongest Bragg peak is over half a perfect crystal's. Glassy ones have 0.15 to 0.4 of it, and some lie between.", "The hybrid's gaps of these glasses can miss those of real films by about 2 eV either way. Silica's is 9.9 eV against a measured 8.9 (Afanas'ev and Stesmans, 2000), and MgO's barriers on GaN are 2.3 eV for holes and 0.1 for electrons, against a measured 1.2 and 2.8 (Supardan and colleagues, 2019)."], "quench_ps": 13.8, "partly_crystallised": false, "density_g_cm3": 5.741, "optical_permittivity_zz": 4.529, "gap_ev": {"r2scan": 3.451, "hse06": 4.339, "dielectric_dependent_pbe0": 4.846, "dielectric_dependent_pbe0_with_vibrations": 4.501}, "cations": {"La": {"anions_around": 6.364, "median_bond_angstrom": 2.477}, "Zr": {"anions_around": 5.733, "median_bond_angstrom": 2.116}}, "largest_force_left_ev_angstrom": 0.061, "structure_from_learned_potential": {"lattice_angstrom": [[11.548, 0.0, 0.0], [0.0, 11.548, 0.0], [0.0, 0.0, 11.548]], "sites_fractional": [["O", 0.0979, 0.6561, 0.3475], ["O", 0.7726, 0.5217, 0.1075], ["O", 0.9051, 0.799, 0.9554], ["O", 0.8475, 0.3078, 0.7747], ["La", 0.4339, 0.3157, 0.3528], ["Zr", 0.5005, 0.2509, 0.7466], ["O", 0.2954, 0.4167, 0.0194], ["La", 0.9227, 0.6213, 0.4515], ["La", 0.9602, 0.1574, 0.1295], ["O", 0.3483, 0.8162, 0.0356], ["O", 0.9496, 0.4469, 0.3352], ["La", 0.2717, 0.7636, 0.7067], ["O", 0.683, 0.7715, 0.5626], ["O", 0.2289, 0.4062, 0.4093], ["O", 0.671, 0.9253, 0.7824], ["La", 0.6672, 0.6825, 0.2435], ["Zr", 0.7681, 0.3802, 0.6354], ["O", 0.1199, 0.8479, 0.0677], ["La", 0.2923, 0.6506, 0.3866], ["Zr", 0.5703, 0.6104, 0.5118], ["O", 0.4168, 0.2846, 0.1565], ["O", 0.7739, 0.2627, 0.1103], ["Zr", 0.2759, 0.0543, 0.5736], ["N", 0.4023, 0.1118, 0.6926], ["Zr", 0.5175, 0.5686, 0.7864], ["La", 0.0291, 0.5633, 0.7321], ["Zr", 0.2842, 0.4424, 0.5781], ["O", 0.6643, 0.88, 0.3039], ["La", 0.5742, 0.1422, 0.1004], ["O", 0.4974, 0.7165, 0.3905], ["O", 0.5949, 0.0014, 0.4959], ["O", 0.0139, 0.0173, 0.2598], ["O", 0.4038, 0.8906, 0.8198], ["La", 0.7477, 0.3959, 0.9478], ["La", 0.7543, 0.386, 0.282], ["Zr", 0.3123, 0.0398, 0.835], ["Zr", 0.6867, 0.1579, 0.492], ["N", 0.1809, 0.9759, 0.7214], ["La", 0.0264, 0.8203, 0.2449], ["O", 0.5484, 0.6862, 0.0965], ["O", 0.4676, 0.6797, 0.6454], ["Zr", 0.1612, 0.0873, 0.3308], ["La", 0.796, 0.7589, 0.7725], ["La", 0.0618, 0.2389, 0.838], ["La", 0.0287, 0.3026, 0.4841], ["O", 0.1781, 0.0244, 0.9577], ["O", 0.2335, 0.1224, 0.1708], ["O", 0.6022, 0.221, 0.8899], ["O", 0.1097, 0.441, 0.8637], ["O", 0.1546, 0.3453, 0.6521], ["O", 0.2394, 0.914, 0.2787], ["N", 0.4085, 0.405, 0.7196], ["O", 0.4584, 0.977, 0.1662], ["O", 0.8558, 0.7258, 0.1928], ["O", 0.0457, 0.591, 0.091], ["Zr", 0.2806, 0.2349, 0.0482], ["La", 0.2197, 0.6718, 0.0179], ["O", 0.3371, 0.8927, 0.5374], ["O", 0.2921, 0.5752, 0.2045], ["Zr", 0.2782, 0.9569, 0.1055], ["O", 0.7179, 0.5654, 0.4183], ["N", 0.2095, 0.5946, 0.6017], ["O", 0.2695, 0.243, 0.8651], ["O", 0.6065, 0.7038, 0.8436], ["Zr", 0.2798, 0.4264, 0.8483], ["O", 0.906, 0.831, 0.4242], ["O", 0.8579, 0.5706, 0.8765], ["O", 0.6519, 0.5151, 0.6638], ["O", 0.0755, 0.2428, 0.2959], ["O", 0.9187, 0.4661, 0.5915], ["O", 0.4375, 0.496, 0.4765], ["O", 0.3375, 0.1157, 0.4092], ["O", 0.8103, 0.2911, 0.4814], ["O", 0.3888, 0.0946, 0.9937], ["O", 0.9477, 0.7226, 0.6362], ["O", 0.8195, 0.0394, 0.5201], ["La", 0.1158, 0.4493, 0.2259], ["La", 0.4553, 0.933, 0.352], ["O", 0.6789, 0.008, 0.013], ["O", 0.0987, 0.273, 0.0403], ["N", 0.1119, 0.0973, 0.5034], ["La", 0.5288, 0.8901, 0.658], ["O", 0.9209, 0.937, 0.7689], ["La", 0.7657, 0.0788, 0.85], ["La", 0.9994, 0.9395, 0.5888], ["Zr", 0.8919, 0.6421, 0.041], ["La", 0.5425, 0.8497, 0.982], ["N", 0.6332, 0.2502, 0.6292], ["O", 0.6152, 0.2124, 0.3411], ["O", 0.1219, 0.7502, 0.8444], ["O", 0.953, 0.0905, 0.9397], ["La", 0.4654, 0.5027, 0.1], ["O", 0.5646, 0.4646, 0.921], ["O", 0.5659, 0.4513, 0.2611], ["Zr", 0.7447, 0.8909, 0.4507], ["Zr", 0.0464, 0.9065, 0.8994], ["O", 0.3495, 0.5975, 0.8611]]}, "structure_after_r2scan": {"lattice_angstrom": [[11.345, 0.069, -0.046], [0.069, 11.313, 0.11], [-0.046, 0.11, 12.108]], "sites_fractional": [["O", 0.0981, 0.6543, 0.3483], ["O", 0.7745, 0.5139, 0.1118], ["O", 0.8922, 0.7977, 0.9475], ["O", 0.8552, 0.2989, 0.7887], ["La", 0.4256, 0.323, 0.3362], ["Zr", 0.507, 0.244, 0.7603], ["O", 0.2902, 0.4263, 0.9987], ["La", 0.926, 0.6207, 0.4647], ["La", 0.9671, 0.1594, 0.1274], ["O", 0.3469, 0.8165, 0.0362], ["O", 0.9432, 0.4489, 0.3462], ["La", 0.2679, 0.7516, 0.7032], ["O", 0.6852, 0.7744, 0.5652], ["O", 0.2341, 0.4365, 0.4081], ["O", 0.665, 0.9254, 0.7797], ["La", 0.6585, 0.6949, 0.2434], ["Zr", 0.7786, 0.3726, 0.6506], ["O", 0.1106, 0.8496, 0.0701], ["La", 0.3041, 0.639, 0.3649], ["Zr", 0.578, 0.6177, 0.5148], ["O", 0.4141, 0.2873, 0.1443], ["O", 0.7714, 0.2557, 0.1251], ["Zr", 0.2639, 0.0917, 0.5802], ["N", 0.4148, 0.1047, 0.7008], ["Zr", 0.5252, 0.5655, 0.78], ["La", 0.0146, 0.5646, 0.7538], ["Zr", 0.3066, 0.432, 0.5779], ["O", 0.6588, 0.8919, 0.3104], ["La", 0.5727, 0.1292, 0.0991], ["O", 0.4958, 0.7238, 0.3967], ["O", 0.5904, 0.007, 0.4964], ["O", 0.0075, 0.0225, 0.2593], ["O", 0.3883, 0.8788, 0.8115], ["La", 0.7561, 0.3854, 0.9582], ["La", 0.7478, 0.388, 0.2869], ["Zr", 0.3108, 0.04, 0.8322], ["Zr", 0.6843, 0.1634, 0.5082], ["N", 0.1692, 0.0283, 0.7208], ["La", 0.0204, 0.8219, 0.2461], ["O", 0.5576, 0.6839, 0.0877], ["O", 0.4669, 0.6797, 0.6437], ["Zr", 0.163, 0.0874, 0.3269], ["La", 0.794, 0.765, 0.7686], ["La", 0.0639, 0.2093, 0.8364], ["La", 0.036, 0.3009, 0.4799], ["O", 0.1738, 0.0243, 0.9508], ["O", 0.2184, 0.1262, 0.1596], ["O", 0.6046, 0.2164, 0.904], ["O", 0.1067, 0.4065, 0.8282], ["O", 0.2172, 0.2786, 0.5972], ["O", 0.2362, 0.9148, 0.2762], ["N", 0.4213, 0.4025, 0.7196], ["O", 0.4482, 0.9816, 0.1783], ["O", 0.8467, 0.7378, 0.1801], ["O", 0.0408, 0.5919, 0.087], ["Zr", 0.2771, 0.2401, 0.0372], ["La", 0.2195, 0.6712, 0.0118], ["O", 0.3263, 0.9121, 0.551], ["O", 0.2936, 0.5734, 0.1936], ["Zr", 0.2776, 0.9601, 0.105], ["O", 0.7179, 0.578, 0.4131], ["N", 0.2157, 0.5479, 0.6655], ["O", 0.2842, 0.2426, 0.8616], ["O", 0.6137, 0.7011, 0.8371], ["Zr", 0.2801, 0.4326, 0.8292], ["O", 0.9032, 0.8277, 0.4216], ["O", 0.8536, 0.564, 0.8884], ["O", 0.6628, 0.5163, 0.6599], ["O", 0.0853, 0.2539, 0.2963], ["O", 0.9315, 0.4616, 0.6055], ["O", 0.45, 0.4948, 0.4785], ["O", 0.3327, 0.1294, 0.4019], ["O", 0.8142, 0.2919, 0.5012], ["O", 0.3842, 0.085, 0.9951], ["O", 0.9665, 0.727, 0.634], ["O", 0.8191, 0.0384, 0.5224], ["La", 0.1049, 0.4616, 0.2346], ["La", 0.444, 0.9443, 0.3607], ["O", 0.6675, 0.993, 0.0076], ["O", 0.0958, 0.2718, 0.0239], ["N", 0.1027, 0.091, 0.4874], ["La", 0.5177, 0.9024, 0.6542], ["O", 0.9209, 0.9424, 0.7698], ["La", 0.7602, 0.0764, 0.853], ["La", 0.0003, 0.9432, 0.5918], ["Zr", 0.8805, 0.6427, 0.0435], ["La", 0.5383, 0.8404, 0.964], ["N", 0.6488, 0.2366, 0.6557], ["O", 0.6111, 0.2357, 0.3672], ["O", 0.1229, 0.7566, 0.8468], ["O", 0.943, 0.0756, 0.952], ["La", 0.4708, 0.4991, 0.082], ["O", 0.5757, 0.4617, 0.9119], ["O", 0.5582, 0.4633, 0.2521], ["Zr", 0.7414, 0.8945, 0.4513], ["Zr", 0.0335, 0.907, 0.9106], ["O", 0.3606, 0.6022, 0.8569]]}, "run_times": ["r²SCAN and HSE06 on the channel's crystal in our DFT code (4 atoms): 11 s on 16 vCPUs (Intel Xeon).", "melt, quench and vibrations of the glass with PET-MAD, 6 runs (97 atoms): 1,622 to 1,742 s each on 4 vCPUs (AMD EPYC).", "r²SCAN relaxation of the glass in our DFT code, 6 runs (97 atoms): 232 to 1,474 s each on 16 vCPUs (AMD EPYC, Intel Xeon).", "levels of the glass in our DFT code, once with HSE06 and twice with dielectric-dependent PBE0, 6 runs (97 atoms): 273 to 1,194 s each on 16 vCPUs (AMD EPYC, Intel Xeon).", "melt and quench of the insulator on the channel with PET-MAD, 10 runs (276 atoms): 1,231 to 2,625 s each on 16 vCPUs (AMD EPYC).", "r²SCAN relaxation of the stack in our DFT code, 10 runs (366 atoms): 362 to 1,132 s each on 16 vCPUs (AMD EPYC, Intel Xeon)."]}